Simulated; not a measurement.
{"formula": "AgCu3Mn4O12", "space_group": "Im-3", "property": "Bader charges", "method": {"name": "r²SCAN+U (U = 3 eV on Cu and 1.7 eV on Mn), with Bader's analysis of the density", "program": "our DFT code", "known_error": "In our tests on over 100 crystals, our DFT code's and VASP's mean charges of an element differed by 0.01 e in the median, and by about 0.3 e at most, in perchlorates, where our DFT code's match a calculation with all the electrons."}, "notes": ["A Bader charge is not an oxidation state: in a salt it's usually smaller, and in an alloy it also counts how the atoms share the space.", "Our own script averages the atoms' charges, and gives any maximum of the density on a bond between two like atoms of a non-metal or metalloid to those atoms.", "Electrons between the atoms, as in an electride, count as an atom's unless the density has a maximum there.", "The remaining notes are on the crystal's structure and ground state.", "r²SCAN+U can choose the wrong magnetic order, or give one to a crystal that really has none."], "caution": "The crystal's structure or ground state is in some doubt; see the notes after the results.", "structure": {"cell": {"a": 7.208}, "sites": [["Ag", "2a", 0, 0, 0], ["Cu", "6b", 0, 0.5, 0.5], ["Mn", "8c", 0.25, 0.25, 0.25], ["O", "24g", 0, 0.186, 0.3059]], "relaxed_in": "r²SCAN+U (U = 3 eV on Cu and 1.7 eV on Mn)", "starting_structure": "a calculated one from the Alexandria database"}, "values": {"mean_charges_e": {"Ag": 0.9, "Cu": 1.25, "Mn": 2.04, "O": -1.06}, "mean_basin_volumes_Å3": {"Ag": 13.6, "Cu": 8.9, "Mn": 6.6, "O": 10.1}}, "ground_state": {"method": "r²SCAN+U", "program": "our DFT code", "energy_above_hull_meV_per_atom": 62, "magnetic_order": "ferrimagnetic"}, "notes_on_the_results": {"notes": ["The remaining notes are on the crystal's structure and ground state.", "The ground state's Fermi level lies about 0.2 eV below a gap of about 0.3 eV, with 1 hole between them for every 20 atoms.", "The crystal comes out as a metal with its U, which suits insulators: a U favours moments, and an order of charges or orbitals that would open a gap can be missed."]}, "run_times": {"this_property": ["Our DFT code, r²SCAN+U single point with Bader charges (20 atoms, 8×8×8 k-mesh, spin-polarised): 22 s on 16 vCPUs (AMD EPYC)."]}}